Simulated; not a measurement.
{"formula": "C12H22N2O2S2", "space_group": "P-1", "property": "electric field gradients and quadrupole couplings", "method": {"name": "r²SCAN+rVV10", "program": "dft", "known_error": "In our tests on 74 crystals, 83 quadrupole couplings of various elements lay typically 10% from the measured ones, and within 25% four times in five, though small ones can be far off."}, "notes": ["The gradients are for atoms at rest. Vzz is the tensor's principal value of largest size. A coupling is the size of eQVzz/h, for the isotope's tabulated quadrupole moment Q (Stone, IAEA, INDC(NDS)-0833, 2021). A site's number counts its element's sites in the structure's order.", "Our tests had no ²H, and no ¹⁴N in a molecule. Where water or a CH₃, NH₃ or NH₄ group turns, a measured coupling is an average, and can be far smaller.", "The remaining notes are on the crystal's structure and ground state.", "In a crystal of molecules, the gap in r²SCAN+rVV10 was typically 35 to 45% narrower than by G₀W₀ in our tests."], "structure": {"cell": {"a": 5.673, "b": 7.473, "c": 8.269, "alpha": 105.07, "beta": 96.26, "gamma": 92.33}, "sites": [["C", "2i", 0.0061, 0.3238, 0.175], ["C", "2i", 0.1489, 0.3485, 0.4701], ["C", "2i", 0.1534, 0.7917, 0.1283], ["C", "2i", 0.1992, 0.6699, 0.9575], ["C", "2i", 0.2347, 0.5351, 0.5943], ["C", "2i", 0.4014, 0.0235, 0.7658], ["H", "2i", 0.0007, 0.7339, 0.1724], ["H", "2i", 0.0695, 0.2572, 0.5374], ["H", "2i", 0.1128, 0.9305, 0.1187], ["H", "2i", 0.2202, 0.5269, 0.9648], ["H", "2i", 0.2538, 0.9836, 0.6645], ["H", "2i", 0.2949, 0.2812, 0.4099], ["H", "2i", 0.3229, 0.6223, 0.5275], ["H", "2i", 0.3609, 0.5137, 0.6952], ["H", "2i", 0.3668, 0.7168, 0.923], ["H", "2i", 0.3348, 0.0897, 0.8842], ["H", "2i", 0.493, 0.9008, 0.7764], ["O", "2i", 0.1985, 0.2689, 0.1323], ["N", "2i", 0.0311, 0.6274, 0.6605], ["S", "2i", 0.3974, 0.8187, 0.2945]], "relaxed_in": "r²SCAN+rVV10", "starting_structure": "a measured one from the Crystallography Open Database"}, "values": {"sites": {"C1": {"Vzz_1e21_V_per_m2": 3.4, "asymmetry": 0.58}, "C2": {"Vzz_1e21_V_per_m2": 2.79, "asymmetry": 0.55}, "C3": {"Vzz_1e21_V_per_m2": 2.15, "asymmetry": 0.44}, "C4": {"Vzz_1e21_V_per_m2": 0.95, "asymmetry": 0.68}, "C5": {"Vzz_1e21_V_per_m2": 2.95, "asymmetry": 0.47}, "C6": {"Vzz_1e21_V_per_m2": 2.64, "asymmetry": 0.19}, "H1": {"Vzz_1e21_V_per_m2": 2.79, "asymmetry": 0.03, "isotope": "2H", "quadrupole_coupling_size_MHz": 0.193, "highest_NQR_line_MHz": 0.146}, "H2": {"Vzz_1e21_V_per_m2": 2.64, "asymmetry": 0.06, "isotope": "2H", "quadrupole_coupling_size_MHz": 0.182, "highest_NQR_line_MHz": 0.139}, "H3": {"Vzz_1e21_V_per_m2": 2.69, "asymmetry": 0.03, "isotope": "2H", "quadrupole_coupling_size_MHz": 0.186, "highest_NQR_line_MHz": 0.141}, "H4": {"Vzz_1e21_V_per_m2": 2.66, "asymmetry": 0.03, "isotope": "2H", "quadrupole_coupling_size_MHz": 0.184, "highest_NQR_line_MHz": 0.139}, "H5": {"Vzz_1e21_V_per_m2": 2.82, "asymmetry": 0.04, "isotope": "2H", "quadrupole_coupling_size_MHz": 0.195, "highest_NQR_line_MHz": 0.148}, "H6": {"Vzz_1e21_V_per_m2": 2.77, "asymmetry": 0.04, "isotope": "2H", "quadrupole_coupling_size_MHz": 0.191, "highest_NQR_line_MHz": 0.145}, "H7": {"Vzz_1e21_V_per_m2": 2.61, "asymmetry": 0.05, "isotope": "2H", "quadrupole_coupling_size_MHz": 0.181, "highest_NQR_line_MHz": 0.138}, "H8": {"Vzz_1e21_V_per_m2": 2.67, "asymmetry": 0.07, "isotope": "2H", "quadrupole_coupling_size_MHz": 0.185, "highest_NQR_line_MHz": 0.142}, "H9": {"Vzz_1e21_V_per_m2": 2.69, "asymmetry": 0.06, "isotope": "2H", "quadrupole_coupling_size_MHz": 0.186, "highest_NQR_line_MHz": 0.142}, "H10": {"Vzz_1e21_V_per_m2": 2.66, "asymmetry": 0.03, "isotope": "2H", "quadrupole_coupling_size_MHz": 0.184, "highest_NQR_line_MHz": 0.139}, "H11": {"Vzz_1e21_V_per_m2": 2.71, "asymmetry": 0.04, "isotope": "2H", "quadrupole_coupling_size_MHz": 0.187, "highest_NQR_line_MHz": 0.142}, "O": {"Vzz_1e21_V_per_m2": -14.6, "asymmetry": 0.3, "isotope": "17O", "quadrupole_coupling_size_MHz": 9.07, "highest_NQR_line_MHz": 2.67}, "N": {"Vzz_1e21_V_per_m2": -8.85, "asymmetry": 0.01, "Vzz_axis": "at 89° to its shortest bond (to C)", "isotope": "14N", "quadrupole_coupling_size_MHz": 4.38, "highest_NQR_line_MHz": 3.3}, "S": {"Vzz_1e21_V_per_m2": -26.1, "asymmetry": 0.62, "isotope": "33S", "quadrupole_coupling_size_MHz": 43.8, "highest_NQR_line_MHz": 23.3}}}, "ground_state": {"method": "r²SCAN+rVV10", "program": "dft", "energy_above_hull_meV_per_atom": 124, "magnetic_order": "none"}, "notes_on_the_results": {"notes": ["By Löwdin's projections, N's p orbital along the axis of Vzz holds 1.59 electrons, and the two across it 1.17 each on average. These counts move charge from anions to cations, so they compare only between sites with like neighbours, and to about 0.03 electron. In our tests such counts followed large changes of a gradient, but not always those of about 10%.", "The remaining notes are on the crystal's structure and ground state.", "Its volume ends 6% smaller than in the measured structure from which it began. The calculation leaves out thermal and zero-point expansion."]}, "run_times": {"this_property": ["r²SCAN+rVV10 single point with electric field gradients (40 atoms, 128 k-points): 14 s on 16 vCPUs (AMD EPYC).", "r²SCAN+rVV10 single point (40 atoms, 128 k-points): 15 s on 16 vCPUs (AMD EPYC).", "Together these used 7.7 vCPU-minutes."]}}